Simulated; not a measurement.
{"formula": "HgZnS2", "space_group": "Cm", "property": "Pockels effect", "method": {"name": "r²SCAN perturbation theory for χ⁽²⁾, the Raman tensors, the Born charges and the vibrations at Γ, in a clamped cell at 0 K and at low optical frequency", "program": "The DFT code, with our own scripts for combining those by Veithen, Gonze and Ghosez's formula", "known_error": "In our tests on three crystals whose gaps in r²SCAN are under 1.5 eV, CdSe's r was 0.9 times the measured one, GaAs's 1.4 times, and CuCl's had the wrong sign."}, "notes": ["r is in Voigt's notation, with x along a, y along b and z normal to both. Symmetry gives the entries that aren't listed, and all change sign in the inverted crystal.", "Each largest value is over all polarisations of the light and directions of the field. The field's sense, which isn't given, is the one that makes r positive, and its parts' signs follow that.", "A field E changes the refractive index n by −n³rE/2.", "The electrons' and the ions' parts are given for the six largest entries only.", "The tests that give the known error had no compound of Hg.", "The values leave out spin–orbit coupling."], "caution": "The crystal's structure or ground state is in some doubt; see the notes after the results.", "values": {"largest_r_pm_per_V": 10.3, "largest_n3r_pm_per_V": 195, "largest_n3r_over_the_permittivity_along_the_field_pm_per_V": 12.5, "of_the_largest_r": {"light_polarised": "at θ = 52° from z and φ = 70° from x", "field": "at θ = 77° from z and φ = 79° from x", "electrons_part_pm_per_V": 3.26, "ions_part_pm_per_V": 7.06, "clamped_permittivity_along_the_field": 15.7, "vibrations_that_give_most": [{"frequency_cm-1": 43, "part_pm_per_V": 4.83, "kinetic_energy": "48% on Zn, 33% on Hg and 19% on S"}, {"frequency_cm-1": 202, "part_pm_per_V": 1.41, "kinetic_energy": "83% on S and 11% on Zn"}]}, "of_the_largest_n3r_over_the_permittivity": {"light_polarised": "at θ = 53° from z and φ = 73° from x", "field": "at θ = 67° from z and φ = 73° from x", "refractive_index": 2.662, "r_pm_per_V": 10.1, "electrons_part_pm_per_V": 3.32, "ions_part_pm_per_V": 6.81, "clamped_permittivity_along_the_field": 15.3, "vibrations_that_give_most": [{"frequency_cm-1": 43, "part_pm_per_V": 4.43, "kinetic_energy": "48% on Zn, 33% on Hg and 19% on S"}, {"frequency_cm-1": 202, "part_pm_per_V": 1.28, "kinetic_energy": "83% on S and 11% on Zn"}]}, "r_pm_per_V": {"r42": 8.88, "r11": -7.98, "r23": 4.62, "r62": 4.46, "r31": 4.31, "r21": 3.41, "r51": -3.3, "r53": 3.25, "r33": -3.0, "r13": -1.65}, "electrons_parts_pm_per_V": {"r42": 2.54, "r11": -3.43, "r23": 2.6, "r62": 1.61, "r31": 2.01, "r21": 1.57}, "ions_parts_pm_per_V": {"r42": 6.34, "r11": -4.55, "r23": 2.02, "r62": 2.85, "r31": 2.3, "r21": 1.84}, "refractive_indices_for_light_polarised": {"at θ = 75° from z and φ = 0° from x": 2.64, "along b": 2.654, "at θ = 15° from z and φ = 180° from x": 2.694}}, "structure": {"cell": {"a": 13.21, "b": 3.96, "c": 6.98, "beta": 99.4}, "sites": [["Hg", "2a", 0, 0, 0], ["Hg", "2a", 0.2428, 0, 0.7271], ["Zn", "2a", 0.4916, 0, 0.4785], ["Zn", "2a", 0.7483, 0, 0.2392], ["S", "2a", 0.1968, 0, 0.0686], ["S", "2a", 0.4386, 0, 0.7799], ["S", "2a", 0.6703, 0, 0.5165], ["S", "2a", 0.9279, 0, 0.317]], "relaxed_in": "r²SCAN", "starting_structure": "a calculated one from the Alexandria database"}, "ground_state": {"method": "r²SCAN", "program": "dft", "energy_above_hull_meV_per_atom": 29, "magnetic_order": "none"}, "notes_on_the_results": {"notes": ["The electrons' response keeps r²SCAN's own gap, which is about 0.9 eV on its k-mesh, though a mesh can miss the band edges. The cell is clamped, as above its acoustic resonances, so the part that a piezoelectric strain adds is left out.", "The product n³r is largest for about the same light and field as r.", "The remaining notes are on the crystal's structure and ground state.", "Without spin–orbit coupling, a narrow gap in r²SCAN of a compound of Sb, Te, Hg or Tl can be too wide as well as too narrow."]}, "run_times": {"this_property": ["r²SCAN DFPT Raman tensors and χ⁽²⁾ with their ground state (8 atoms, 144 k-points, 726-point k-mesh for the density and further k-points of its own for the field's response): 14 min on 16 vCPUs (AMD EPYC).", "r²SCAN DFPT Γ-point phonons, permittivity and Born charges with their ground state (8 atoms, 128 k-points, further k-points of its own for the field's response): 67 s on 16 vCPUs (AMD EPYC).", "Together these used 4.1 vCPU-hours."]}}